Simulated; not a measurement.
{"material": "amorphous Sb₄₇S₃₇Te₁₆", "family": "selector and phase-change alloys", "design": {"base": "Sb", "second": "S", "second_percent": 37, "third": "Te", "third_percent": 16, "fourth": null, "fourth_percent": 0}, "nominal_atomic_percent": {"S": 37.0, "Sb": 47.0, "Te": 16.0}, "method": "One cell of this glass, which learned potentials quenched from the melt and DFT then relaxed. One cell's values scatter about the glass's. The melts were cooled under a load, which was chosen to bring six trial glasses near their measured densities. So fast a quench leaves more disorder than a real glass has, and the composition may really crystallise or unmix. VASP then calculated the cells in r²SCAN+rVV10 at one k-point, without spin. A cell counts as relaxed if no force is over 0.15 eV/Å. A learned potential proposes how the ions follow a strain or a field, and directions in which it slides are pinned. That can leave one cell's modulus a fifth too high. The moduli are Voigt's averages, an upper bound. Neighbours are counted within 0.4 Å of the sum of their covalent radii but not across four-membered rings, and their means are over the atoms. The mean bond length averages each kind of bond's median. The formation energy is from the elements' crystals and molecules, whose runs had their own cutoff and k-meshes, with no correction. The electrons' responses are plain r²SCAN's. The spectrum is of independent electrons on a finer mesh, with the empty bands raised by HSE06's shift. Tauc's line is fitted where α is 100,000 to 400,000 per cm. The index is at 1550 nm, from that spectrum alone. The index leaves out the defects' absorption, below the Tauc gap or under 0.25 eV in r²SCAN. A nearly gapless cell's index can be a fifth from the others'.", "check_against_measurements": {"summary": "Against measurements on chalcogenide films and glasses, this method's mean error, and its root-mean-square error in a change, were: density 3% low and 4% (32 cases, and 1 with no value); Young's modulus 14% low and 20% (32 cases); index 7% high and 11% (18 cases); dielectric constant κ 4% high and 24% (8 cases, and 2 with no value); Tauc gap 22% low and 29% (27 cases). Over amorphous materials of all sorts, they were 1% high and 2% for 50 bond lengths, and 1% high and 13% for 53 coordination numbers. Between like materials the Tauc gap did no better than predicting no change. There were too few cases to judge dielectric constant κ. No formation energy or thermal conductivity was compared.", "properties": {"density": {"bar": "met", "least_change_taken_as_resolved": "10%"}, "Young's modulus": {"bar": "missed, with an error in a change of 20%, against a bar of 13% and 44% for predicting no change", "least_change_taken_as_resolved": "22%"}, "refractive index": {"bar": "missed, with an error in a change of 11%, against a bar of 3.5% and 22% for predicting no change", "least_change_taken_as_resolved": "13%"}, "mean bond length": {"bar": "missed, with an error in a change of 2.7% among films, against a bar of 2% and 22% for predicting no change", "least_change_taken_as_resolved": "4%"}, "mean coordination number": {"bar": "missed, with an error in a change of 13% (15% among films), against a bar of 10% and 69% for predicting no change", "least_change_taken_as_resolved": "17%"}}, "failed": {"Tauc gap, between like materials": "an error in a change of 29%, against a bar of 9% and 24% for predicting no change"}}, "atoms_in_the_cell": {"S": 36, "Sb": 46, "Te": 16}, "density_g_per_cm3": 4.819, "youngs_modulus_gpa": 18.581, "mean_coordination": 2.592, "mean_bond_length_angstrom": 2.657, "formation_energy_ev_per_atom": -0.107, "refractive_index": 3.599, "tauc_gap_ev": 1.048, "bulk_modulus_gpa": 15.804, "shear_modulus_gpa": 7.124, "hse06_gap_between_levels_at_gamma_ev": 1.259, "failures": ["It gave no response to a field. The electrons didn't reach self-consistency."], "structure_from_the_learned_potential": {"cubic_cell_side_angstrom": 14.197, "positions_angstrom": {"S": [[13.119, 3.353, 12.869], [13.528, 9.416, 5.471], [0.568, 2.323, 1.675], [2.07, 3.92, 10.862], [12.43, 2.449, 5.132], [13.035, 9.29, 2.172], [4.861, 12.536, 5.726], [4.731, 6.299, 11.824], [11.208, 2.179, 9.751], [11.619, 5.455, 7.106], [7.828, 5.072, 10.61], [10.963, 9.079, 8.146], [2.449, 8.301, 6.044], [10.076, 8.059, 11.641], [0.504, 3.859, 7.553], [0.215, 9.276, 13.166], [5.543, 9.319, 3.715], [12.141, 6.903, 0.216], [2.16, 9.888, 10.104], [8.621, 5.958, 13.9], [9.177, 13.626, 10.859], [3.619, 4.729, 5.669], [13.058, 12.366, 13.977], [7.966, 13.937, 7.612], [12.815, 11.003, 10.355], [2.748, 6.647, 8.769], [5.735, 6.436, 1.278], [2.252, 5.019, 14.04], [6.614, 12.54, 2.402], [1.307, 12.076, 7.46], [2.414, 10.909, 3.783], [8.952, 3.507, 5.133], [10.12, 11.281, 1.612], [9.21, 2.409, 12.823], [2.783, 1.21, 7.562], [2.885, 8.387, 1.079]], "Sb": [[7.694, 6.593, 6.503], [2.31, 6.394, 11.204], [1.073, 11.814, 1.887], [7.016, 13.509, 4.89], [1.628, 0.984, 14.03], [0.304, 11.459, 12.09], [2.351, 3.594, 3.806], [8.328, 10.667, 5.629], [11.707, 14.078, 10.347], [3.0, 0.926, 5.059], [3.127, 12.158, 10.045], [11.584, 0.155, 13.615], [7.009, 5.547, 3.2], [8.011, 10.187, 2.407], [0.495, 0.216, 7.667], [5.61, 5.676, 9.624], [7.378, 14.017, 0.549], [11.071, 5.867, 12.527], [4.436, 7.171, 5.058], [7.748, 7.295, 11.979], [5.534, 10.277, 6.472], [12.117, 9.425, 14.062], [11.238, 4.558, 4.363], [2.871, 4.179, 8.191], [3.654, 3.035, 13.517], [13.761, 3.566, 10.394], [5.625, 14.064, 8.495], [8.804, 4.115, 7.55], [9.963, 8.218, 5.766], [11.979, 1.099, 2.279], [8.594, 1.786, 10.511], [1.176, 8.684, 3.999], [7.833, 3.024, 2.025], [0.172, 10.146, 8.6], [13.985, 6.152, 6.905], [14.137, 4.484, 0.61], [6.314, 12.429, 12.567], [10.48, 1.309, 6.141], [4.264, 10.271, 1.846], [3.532, 6.386, 2.338], [9.073, 11.744, 8.206], [11.97, 10.632, 3.941], [9.516, 12.368, 13.633], [7.324, 3.845, 13.518], [10.661, 6.906, 9.069], [5.743, 2.012, 4.938]], "Te": [[6.689, 9.748, 14.062], [13.196, 6.649, 10.44], [6.183, 2.809, 7.672], [11.597, 12.948, 7.436], [6.941, 8.065, 8.774], [4.769, 2.685, 1.947], [9.264, 7.235, 2.915], [10.763, 3.671, 1.629], [5.817, 11.236, 9.354], [9.913, 14.019, 3.809], [3.511, 12.217, 12.857], [14.167, 5.516, 4.115], [0.606, 0.59, 10.452], [13.59, 13.005, 3.781], [3.033, 13.867, 1.874], [5.726, 0.946, 11.168]]}}, "structure_relaxed_by_dft": {"cubic_cell_side_angstrom": 14.472, "positions_angstrom": {"S": [[13.438, 3.6, 13.15], [13.877, 9.504, 5.507], [0.612, 2.686, 1.791], [2.029, 4.011, 11.113], [12.679, 2.45, 5.184], [13.373, 9.326, 2.118], [4.942, 12.769, 5.987], [4.812, 6.247, 12.037], [11.303, 2.291, 10.087], [11.898, 5.75, 7.112], [7.905, 5.071, 10.754], [11.042, 9.246, 8.195], [2.695, 8.561, 6.043], [10.164, 8.134, 11.842], [0.531, 4.008, 7.758], [0.126, 9.443, 13.327], [5.63, 9.526, 3.64], [12.311, 6.997, 0.129], [2.484, 10.392, 10.138], [8.799, 5.826, 14.078], [9.29, 13.915, 10.846], [3.768, 5.123, 6.093], [13.208, 12.52, 14.204], [8.17, 14.271, 7.52], [13.295, 11.451, 10.428], [2.674, 6.857, 9.098], [5.794, 6.354, 1.291], [2.549, 4.956, 14.244], [6.894, 12.582, 2.392], [1.531, 12.693, 7.774], [2.43, 11.088, 3.708], [9.205, 3.619, 5.211], [10.309, 11.476, 1.519], [9.101, 2.146, 13.108], [2.917, 1.433, 7.912], [3.024, 8.595, 1.019]], "Sb": [[7.788, 6.654, 6.6], [2.391, 6.451, 11.542], [0.988, 11.938, 1.855], [7.048, 13.891, 5.303], [1.44, 1.094, 0.053], [0.303, 11.697, 12.405], [2.65, 3.94, 4.256], [8.46, 10.878, 5.626], [11.814, 14.441, 10.486], [3.153, 1.248, 5.455], [2.838, 12.863, 10.486], [11.794, 0.124, 13.929], [7.027, 5.418, 3.236], [8.172, 10.422, 2.267], [0.499, 0.477, 7.839], [5.669, 5.636, 9.806], [7.509, 14.096, 0.546], [11.419, 6.037, 12.568], [4.653, 7.491, 4.946], [7.907, 7.201, 12.207], [5.768, 10.52, 6.668], [12.322, 9.49, 14.312], [11.419, 4.535, 4.341], [2.881, 4.416, 8.48], [3.736, 2.791, 13.817], [14.009, 3.702, 10.623], [5.191, 13.901, 9.04], [9.04, 4.243, 7.616], [10.003, 8.391, 5.895], [12.159, 1.006, 2.375], [8.64, 1.793, 10.683], [1.315, 8.831, 4.054], [7.852, 2.899, 2.016], [0.457, 10.631, 8.748], [14.29, 6.288, 7.018], [0.183, 4.732, 0.519], [6.411, 12.541, 12.831], [10.757, 1.273, 6.236], [4.393, 10.504, 1.775], [3.568, 6.558, 2.29], [9.178, 12.103, 8.195], [12.228, 10.508, 3.925], [9.728, 12.598, 13.855], [7.388, 3.798, 13.809], [10.933, 7.049, 9.125], [5.894, 2.174, 5.243]], "Te": [[6.762, 9.875, 14.26], [13.39, 7.022, 10.572], [6.484, 2.87, 7.895], [12.073, 13.498, 7.616], [6.899, 8.051, 8.886], [4.86, 2.431, 1.921], [9.355, 7.008, 3.153], [10.879, 3.531, 1.684], [6.513, 11.38, 9.407], [10.096, 14.236, 3.867], [3.647, 12.562, 13.235], [0.145, 5.507, 4.287], [0.437, 0.872, 10.657], [13.649, 12.964, 3.717], [2.633, 14.217, 2.176], [5.822, 0.842, 11.408]]}}, "run_times": ["melt and quench on a learned NEP in LAMMPS, and an anneal on PET-MAD-S 1.6, 6 runs (98 to 102 atoms): 748 to 1,058 s each on 4 vCPUs (AMD EPYC, Intel Xeon).", "r²SCAN+rVV10 relaxation in VASP, 6 runs (98 to 102 atoms): 539 to 2,358 s each on 16 vCPUs (AMD EPYC, Intel Xeon).", "r²SCAN response to a field in VASP, with no result: 7,113 s on 16 vCPUs (AMD EPYC).", "r²SCAN+rVV10 elastic constants in VASP, 6 runs (98 to 102 atoms): 625 to 1,442 s each on 16 vCPUs (AMD EPYC, Intel Xeon).", "HSE06 levels in VASP, 4 runs (98 to 102 atoms): 174 to 241 s each on 16 vCPUs (AMD EPYC, Intel Xeon).", "r²SCAN optical spectrum in VASP, 4 runs (98 to 102 atoms): 667 to 800 s each on 16 vCPUs (AMD EPYC, Intel Xeon).", "r²SCAN response to a field in VASP, 3 runs (98 to 102 atoms): 2,632 to 14,976 s each on 16 vCPUs (AMD EPYC, Intel Xeon).", "r²SCAN+rVV10 force constants in VASP (102 atoms): 779 s on 16 vCPUs (AMD EPYC)."]}